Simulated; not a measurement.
{"film": "amorphous Ga₂O₃", "defect": "one added H", "method": "Plane-wave PAW DFT in VASP 6.6.1, with the potentials In_d, Ga_d_GW, Zn, O and H, at 450 eV, in a periodic amorphous cell of about 72 metal atoms, made self-consistent at the one k-point (¼, ¼, ¼). Each run begins with a rough one in PBEsol, which in a charged cell gives a BRMIX warning, as it starts from neutral atoms. Every run is a single point at a structure that r²SCAN relaxed in our DFT code, in a cell that a learned potential had quenched. A defect's structure is a minimum from a search about one site. It needn't be the lowest there, nor its charge the stable one. The cell has one defect for about 100 O, and a uniform background cancels any charge. Its O are matched to the perfect film's by the least movement, which also names any vacant site, and a distance from the defect is from the nearest of that site and its H. r²SCAN and LAK are meta-GGAs, and HSE06 is a screened hybrid. A quadrupole coupling, as NMR sees it, is C_Q = eQV_zz/h, where V_zz is the largest principal value in size of the electric field gradient at the nucleus, with the atoms at rest and no spin. η is that tensor's asymmetry, from 0 to 1, and near 1 the sign of C_Q means little. Q is 2.85783 for ²H, −25.58 for ¹⁷O, 772 for ¹¹⁵In, 107 for ⁷¹Ga and 122 for ⁶⁷Zn, in mb (Pyykkö, Mol. Phys. 116, 1328, 2018), the last good to 8%. The cores are frozen, so their polarisation is left out. The atoms described are any H, any hydroxyl's O, the nearest metal to any H on metal and, where electrons are trapped, the nearby metal or pair of metals whose spheres gain most s electrons in r²SCAN. Beside an H, those must also match the metals that hold the electrons in our DFT code. If that leaves no O or no metal, the most changed one is added, which is that within 4 Å whose 1s level the defect moves most, up or down. In, Ga and Zn count as bonded to O within 2.65, 2.35 and 2.5 Å, and to H within 2.45, 2.2 and 2.25, and H to O within 1.3.", "film's_making": "The film is modelled by 8 cubic, periodic and stoichiometric cells of 180 atoms, with no surface and no hydrogen of their own. A learned potential cooled each from a melt, at 10 K/ps from 1,900 to 700 K, at no pressure. r²SCAN relaxed the cells to zero pressure, though a cube keeps a shear stress of about 1 GPa, and aged them: it put a vacancy (neutral, and +2) or a proton at each O, or a hydride beside each metal atom, relaxed, undid that and relaxed again, and kept any form that was over 0.04 eV lower with no O–O or metal–metal bond. A wider search can still find lower ones. A sputtered or ALD film isn't made so, and its structure may differ.", "known_errors": "Against PySCF's r²SCAN with all electrons in 11 small molecules, the gradients at In, Ga and Zn were on average 10 to 12% too small with the usual potentials, and 2 to 4% with semicore ones, which free the next s and p shells. With either they were about 4% too small at O, and 3% too large at H. In four cells of amorphous InGaZnO₄, semicore potentials raised In's by 10%, Ga's by 9% and Zn's by 4%. No value here is corrected for that. In five defects' cells with the usual potentials, a cutoff of 600 eV or four k-points moved an element's in r²SCAN by under 1% on average. No larger cell was tried, and no second code has repeated a film.", "lab_check": "Against seven measured couplings of Zn, Ga and O in crystalline oxides and hydroxides, r²SCAN's median miss was 20%, which misses our bar of 15%, LAK's 20% and HSE06's 18%. r²SCAN's were 20 to 26% too small at three Ga, 43% at the one Zn, and up to 17% too large at three O. With semicore potentials, which we tried afterwards, its median miss was 18%. We found none at In or H, or in a film.", "series": "Quadrupole couplings: added H atoms in amorphous Ga₂O₃", "cell": {"name": "cell 8, site 121", "atoms_with_no_defect": "Ga72 O108", "side_Å": 12.96, "film's_density_g/cm³": 5.26}, "charge": "−1", "hydrogen_is": "H on metal", "atoms_within_4_Å_of_the_defect_or_described_below,_by_their_numbers_in_this_cell,_xyz_in_Å": "H 180: 0.00 0.00 0.00; Ga 34: -1.24 0.85 -0.64; Ga 60: 0.19 -0.35 1.74; O 89: 0.00 2.36 -0.29; O 76: 0.55 -2.04 1.18; O 152: 1.29 -1.21 -1.78; O 80: -2.48 -0.53 -0.09; O 115: 1.28 1.19 1.90; O 87: -1.53 0.37 2.16; Ga 69: 0.95 -2.55 -0.48; O 177: -1.22 0.19 -2.50; Ga 65: 1.72 2.33 0.42; Ga 0: 2.71 -0.19 -1.25; O 140: 2.31 1.53 -1.27; Ga 13: 0.29 -0.54 -3.22; O 153: 3.32 -0.40 0.55; Ga 41: -2.79 -1.05 1.69; O 121: -2.45 2.23 -1.00; O 93: 0.09 -0.87 3.66; O 167: -1.91 -2.55 2.31", "about_this_form": ["This form came from a search for H on metal, which usually isn't the lowest at this charge: in r²SCAN a hydroxyl beside a metal–metal bond is often lower."], "nuclei": [{"nucleus": "²H of atom 180", "is": "an H on metal", "neighbours_(and_how_many_O_each_metal_has)": "Ga at 1.63 Å (4 O), Ga at 1.78 Å (4 O); nearest O at 2.38 and 2.41 Å", "C_Q_MHz": {"r²SCAN": 0.069, "LAK": 0.072, "HSE06": 0.072}, "η": {"r²SCAN": 0.36, "LAK": 0.36, "HSE06": 0.37}}, {"nucleus": "¹⁷O of atom 76", "is": "the most changed O within 4 Å", "neighbours_(and_how_many_O_each_metal_has)": "Ga at 1.78 Å (4 O), Ga at 1.82 Å (4 O)", "from_the_defect_Å": 2.41, "in_the_perfect_film": "Ga at 1.82 Å (4 O), Ga at 1.85 Å (4 O), Ga at 2.13 Å (5 O)", "moved_from_there_Å": 1.7, "in_the_perfect_film_in_r²SCAN": {"C_Q_MHz": 6.2, "η": 0.47}, "C_Q_MHz": {"r²SCAN": -5.93, "LAK": -5.64, "HSE06": -6.11}, "η": {"r²SCAN": 0.61, "LAK": 0.6, "HSE06": 0.61}}, {"nucleus": "⁷¹Ga of atom 34", "is": "the nearest metal to an H on metal", "neighbours": "O at 1.87, 1.93, 1.97 and 1.99 Å; H at 1.63 Å; nearest metal Ga at 3.02 Å", "from_the_defect_Å": 1.63, "in_the_perfect_film": "O at 1.86, 1.90, 1.93, 1.94 and 2.13 Å; nearest metal Ga at 2.92 Å", "moved_from_there_Å": 0.18, "in_the_perfect_film_in_r²SCAN": {"C_Q_MHz": -18.8, "η": 0.55}, "C_Q_MHz": {"r²SCAN": 29.0, "LAK": 29.1, "HSE06": 29.6}, "η": {"r²SCAN": 0.71, "LAK": 0.72, "HSE06": 0.71}}], "other_atoms_within_4_Å": {"columns": "the atom (and its neighbours), its distance from the defect in Å, C_Q in MHz in the perfect film in r²SCAN, the same here in r²SCAN, LAK and HSE06, and η here in r²SCAN", "rows": ["Ga 60 (4 O and 1 H, was 4 O) 1.78 -13.7 -20.7 -20.6 -21.7 0.41", "O 89 (Ga3) 2.38 6.13 5.35 5.01 5.49 0.51", "O 152 (Ga3) 2.51 4.85 5.95 5.62 6.13 0.23", "O 80 (Ga3) 2.53 5.70 5.34 4.94 5.57 0.47", "O 115 (Ga3) 2.58 5.98 6.36 5.98 6.53 0.07", "O 87 (Ga3) 2.67 4.29 3.48 3.22 3.63 0.54", "Ga 69 (4 O) 2.76 18.5 -23.8 -23.8 -25.0 0.58", "O 177 (Ga3) 2.78 5.91 5.71 5.27 5.96 0.23", "Ga 65 (5 O) 2.93 27.9 28.3 28.6 29.1 0.29", "Ga 0 (4 O) 2.99 20.3 21.9 21.8 22.4 0.67", "O 140 (Ga3) 3.05 5.44 5.70 5.31 5.89 0.64", "Ga 13 (4 O) 3.28 -14.4 -14.4 -14.3 -14.9 0.64", "O 153 (Ga3) 3.39 5.16 5.16 4.90 5.25 0.58", "Ga 41 (5 O) 3.43 -15.3 -15.4 -15.5 -15.9 0.71", "O 121 (Ga4) 3.46 -2.22 3.29 3.12 3.37 0.74", "O 93 (Ga4, was Ga3) 3.77 4.25 -1.67 -1.61 -1.73 0.67", "O 167 (Ga3) 3.94 5.66 6.44 6.07 6.63 0.10"]}, "run_times": ["r²SCAN ground state, with core levels and field gradients, in VASP, 2 runs (180 to 181 atoms): 604 to 736 s each on 16 vCPUs (AMD EPYC).", "LAK ground state, with core levels and field gradients, in VASP (181 atoms): 714 s on 16 vCPUs (AMD EPYC).", "HSE06 ground state, with core levels and field gradients, in VASP (181 atoms): 2,551 s on 16 vCPUs (AMD EPYC)."]}